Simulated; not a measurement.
{"formula": "K2Mn3S4", "space_group": "P2/c", "property": "altermagnetism and spin splitting", "method": {"name": "r²SCAN", "program": "dft", "known_error": "Its classing of a given order agreed with a second analysis for all 137 antiferromagnets in our tests, so it is as sure as the calculated order and structure."}, "notes": ["These values belong to the calculated collinear order, which may well not be the real one, and another order would have others.", "The remaining notes are on the crystal's structure and ground state.", "r²SCAN can choose the wrong magnetic order, or give one to a crystal that really has none."], "caution": "The crystal's structure or ground state is in some doubt; see the notes after the results.", "values": {"is_altermagnet": false, "largest_spin_moment_within_a_sphere_μB": 4.08}, "structure": {"cell": {"a": 7.211, "b": 5.718, "c": 11.077, "beta": 112.48}, "sites": [["K", "2a", 0, 0, 0], ["K", "2e", 0, 0.4872, 0.25], ["Mn", "2f", 0.5, 0.7504, 0.25], ["Mn", "4g", 0.4994, 0.2499, 0.0134], ["S", "4g", 0.291, 0.0236, 0.8307], ["S", "4g", 0.2912, 0.4756, 0.5653]], "relaxed_in": "r²SCAN", "starting_structure": "a calculated one from the Materials Project"}, "ground_state": {"method": "r²SCAN", "program": "dft", "energy_above_hull_meV_per_atom": 0, "magnetic_order": "antiferromagnetic"}, "notes_on_the_results": {"notes": ["In the calculated order, spins are opposed in all of the Mn2–Mn2 pairs at 2.87 Å and in all of the Mn1–Mn2 pairs at 2.92 Å. An element's sites are numbered as they come in the structure. The real crystal's pattern can be another.", "It isn't an altermagnet, since an inversion takes one spin's atoms to the other's, which makes the two spins' bands the same at every k-point. None of the orders that were searched is one.", "The remaining notes are on the crystal's structure and ground state.", "Without a U, the gap in r²SCAN of a compound with moments on an open d shell can be several times too narrow."]}}